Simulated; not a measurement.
{"material": "amorphous Hf₈₀Ta₁₅La₅ oxide", "nominal_atomic_percent": {"Hf": 26.23, "La": 1.64, "O": 67.21, "Ta": 4.92}, "how_its_cells_were_made": "The learned potential PET-MAD-S 1.6 cooled 6 melts of about 99 atoms (starting temperature 3900 to 4500 K) at 86 to 99 K/ps, with its pressure corrected to DFT's, to 45% of their starting temperature, and then to 300 K in a few ps. VASP, in r²SCAN+rVV10 without spin, then relaxed each glass's atoms and volume at 0 K. Springs kept the hot anions from pairing. So fast a quench leaves more disorder than a real glass has, and the composition may really crystallise or unmix.", "cell": "Number 2 of 6. One cell's values scatter about the glass's.", "atoms_in_the_cell": {"Hf": 26, "La": 2, "O": 65, "Ta": 4}, "structure": {"method": "A learned potential's quench, last relaxed in r²SCAN+rVV10 by our DFT code.", "cubic_cell_side_angstrom": 10.591, "positions_angstrom": {"Hf": [[6.96, 4.93, 10.1], [9.32, 9.43, 0.55], [7.19, 6.25, 6.98], [1.73, 7.88, 1.18], [4.6, 5.63, 1.68], [1.58, 5.14, 8.89], [4.44, 2.68, 3.3], [2.6, 2.15, 6.39], [2.14, 5.19, 4.1], [4.22, 3.69, 8.87], [4.0, 10.23, 2.1], [7.97, 0.51, 3.01], [6.58, 2.88, 6.74], [10.34, 5.24, 1.85], [10.34, 7.27, 6.12], [9.7, 3.81, 6.88], [5.49, 0.05, 5.09], [5.01, 0.31, 8.17], [9.63, 6.67, 9.75], [7.47, 3.88, 3.87], [1.36, 10.13, 9.44], [4.17, 7.55, 7.77], [6.22, 8.36, 10.2], [10.43, 2.36, 4.1], [6.32, 1.18, 0.34], [4.85, 7.59, 4.74]], "La": [[8.45, 10.07, 7.43], [9.51, 2.4, 10.13]], "O": [[4.79, 1.71, 9.6], [7.43, 10.41, 4.74], [6.4, 6.61, 0.88], [9.88, 0.03, 9.49], [2.51, 9.08, 2.86], [6.16, 1.28, 2.38], [5.1, 9.24, 3.6], [0.05, 3.84, 8.65], [0.93, 8.79, 4.91], [6.0, 2.36, 4.75], [0.42, 4.2, 3.55], [8.74, 2.86, 5.28], [9.34, 7.66, 4.3], [3.78, 1.65, 1.49], [5.81, 4.18, 2.76], [6.49, 0.81, 6.92], [2.61, 9.67, 0.42], [3.44, 5.86, 8.57], [6.91, 4.61, 5.7], [1.28, 6.01, 5.63], [3.77, 0.2, 6.48], [6.61, 6.95, 3.93], [1.36, 1.35, 10.47], [3.52, 7.07, 0.88], [8.35, 2.63, 7.83], [8.24, 5.65, 8.62], [5.0, 4.54, 0.02], [1.34, 1.47, 2.77], [8.93, 4.98, 0.25], [8.24, 8.26, 9.84], [1.25, 6.43, 2.63], [3.17, 8.15, 5.93], [9.45, 7.22, 1.35], [8.69, 2.5, 2.88], [0.38, 8.42, 10.2], [3.96, 0.81, 3.88], [5.49, 9.8, 0.87], [8.56, 5.35, 2.96], [2.44, 8.79, 8.2], [7.19, 2.95, 10.52], [2.58, 3.76, 10.22], [0.26, 6.53, 8.12], [0.35, 3.44, 1.15], [2.5, 3.66, 7.71], [6.79, 10.47, 9.33], [4.59, 2.45, 7.2], [4.72, 9.08, 9.02], [9.17, 5.58, 6.16], [5.58, 8.98, 6.31], [8.31, 0.62, 0.89], [1.77, 0.69, 7.79], [0.62, 2.84, 5.95], [0.84, 5.96, 0.08], [1.62, 0.57, 5.19], [8.37, 7.88, 6.86], [3.86, 6.23, 3.61], [6.04, 6.97, 8.72], [0.15, 9.17, 7.16], [3.14, 4.06, 2.25], [9.84, 0.36, 3.92], [0.19, 9.48, 1.94], [6.1, 4.28, 8.24], [7.95, 9.12, 2.19], [3.13, 3.38, 4.77], [5.2, 6.43, 6.35]], "Ta": [[1.01, 10.15, 3.55], [1.97, 9.6, 6.46], [8.18, 7.34, 2.98], [2.07, 2.59, 1.05]]}}, "density": {"method": "The volume that VASP's r²SCAN+rVV10 gave after the learned potential's quench.", "known_error": "It was 4% from the measured density (root mean square) in 45 oxide glasses and dense films.", "g_per_cm3": 9.34}, "thermal_conductivity": {"method": "Calculated by the harmonic theory of Allen and Feldman, in r²SCAN+rVV10 without spin, by our plane-wave PAW DFT code. That relaxed the cell's atoms again at its volume, to 0.003 eV/Å, and found its force constants by perturbation theory, at 500 eV and Γ. They were interpolated to 4×4×4 wavevectors, with the long-ranged forces of the Born charges. A mode's diffusivity sums its couplings to the others by the heat flux, and we gave that sum's delta function a Gaussian's standard deviation of 1.2 meV, which is four spacings of the lower half of the modes. The modes have Bose–Einstein statistics, and the structure is frozen at every temperature. Anharmonicity, the long free paths of sound waves, any electrons' heat and a film's interfaces are left out.", "known_error": "It usually reads low, and it failed its check on films. For about 55 bulk oxide glasses at room temperature, it gave a median 0.8 of the measured value, and 0.65 to 1.1 for eight in ten. About a quarter of those were measured as diffusivities, which we multiplied by our own heat capacities. For 19 oxide and nitride films the median was 0.8 too, but that range was 0.5 to 1.6, and it predicted the changes between one laboratory's films no better than assuming none. In–Zn and In–Ga–Zn oxides read 0.45 to 0.75, and no oxide of Hf or Zr could be checked. Other temperatures are nearly unchecked, and the cold values can be much lower still, as Si₃N₄'s was at 100 K.", "at_300_k_w_per_m_k": 0.851, "along_x_y_and_z_at_300_k_w_per_m_k": [0.875, 0.857, 0.82], "by_temperature_w_per_m_k": {"100 K": 0.409, "150 K": 0.568, "200 K": 0.693, "250 K": 0.784, "300 K": 0.851, "400 K": 0.934, "500 K": 0.98, "600 K": 1.01}}, "dielectric_response": {"method": "Perturbation theory in r²SCAN+rVV10 by our DFT code, on a shifted 2×2×2 mesh, with the ions' part from the harmonic modes at Γ. One soft mode can dominate that part in a cell.", "known_error": "These weren't themselves checked against measurements. In 356 oxide cells both constants were a median 2% above those of a method in VASP, whose static constant erred by about 25% against measured oxides. That one was 1.6 to 1.8 times too high for five of nine films with much La or Zr, and only 0.4 to 0.6 of the four highest measured constants, those of Nb₂O₅, SrTa₂O₆, LaLuO₃ and a bismuth borate.", "electronic_dielectric_constant": 4.52, "static_dielectric_constant": 21.1, "mean_born_charges_e": {"Hf": 5.1, "La": 4.4, "O": -2.55, "Ta": 6.07}}, "run_times": ["r²SCAN+rVV10 relaxation, perturbation theory with a field and Allen–Feldman sums in our DFT code (97 atoms): 844 s on 16 vCPUs (AMD EPYC)."]}